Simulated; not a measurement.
{"fragment": "CHNH2", "formula": "CH3N", "face": "Mo(321)", "about": "Part of a network of reactions for the thermal atomic layer deposition of Mo on itself. The slab was cut from the crystal at rev-vdW-DF2's lattice (a = 3.149 Å), and is 8.2 Å thick, with its lowest 45% of atoms held. It has narrow (110) terraces, between close-packed steps. In rev-vdW-DF2's tests of this slab with Cl, CO and an adatom, a finer k-mesh than the energies' moved an energy of adsorption by up to 0.02 eV (0.9%), a wider cell (where the site was the same) by 0.010 eV (0.5%), and more held layers by 0.007 eV (0.4%), where the percentages are of those energies' mean size.", "method": "Plane-wave PAW DFT. rev-vdW-DF2 made the structures and vibrations, from starts that learned potentials proposed, and r²SCAN+rVV10, optB88-vdW and RPBE are single points on those structures. optB88-vdW is close kin to rev-vdW-DF2, so their agreement shows little, and RPBE has no dispersion, so it binds large fragments too weakly. A star marks what is adsorbed. Each fragment is alone in its cell on a clean face, where a film that grows is crowded and rough. Energies are electronic, with no zero-point energy unless they say so. The slab is Mo66, with its lowest 30 atoms held, in a cell of 1.11 nm² by 25 Å, with a dipole correction. Its k-mesh is 2×2 shifted for structures and 3×3 for energies, which are extrapolated from a Gaussian smearing of 0.2 eV. Each energy had a search for lower electronic states. rev-vdW-DF2's also tested for a magnet, and the other methods have spin only where it found one. Free molecules and solids were relaxed in rev-vdW-DF2 too, in cells and meshes of their own, and each method has one cutoff for them and the slab. Atoms count as bonded within 1.22 times the sum of their covalent radii plus 0.1 Å, and hollows of different stacking aren't told apart. Wavenumbers are with the slab held still, so by the reduced mass the stretch of a bond to one of its atoms is too low, by up to about half where that atom is much the lighter.", "search": "The learned potential PET-MAD relaxed 40 starts, which were made by docking it at random sites. It then tried 16 changes to the lowest. Another learned potential relaxed 96 more starts. DFT relaxed 5 of the proposed structures.", "known_errors": ["Against 9 binding energies of H, O and small molecules on Ru, Rh and Ir, derived from measurements, the mean absolute error was 0.33 eV (29% of the mean size) in rev-vdW-DF2, 0.49 (43%) in r²SCAN+rVV10, 0.33 (29%) in optB88-vdW and 0.29 (25%) in RPBE. In rev-vdW-DF2, all of them were too strong. RPBE's error is mostly that of NH₃ and two alkanes, which it binds too weakly or not at all. In rev-vdW-DF2, 7 differences between them of over 0.2 eV (0.61 on average) were 25% off, and 100% had the right sign. So rev-vdW-DF2 missed our pass mark (0.2 eV and 25%, with differences under 50% off and 85% right in sign). Trends between faces are barely tested. No measured case had a halogen, a precursor or a large ligand, or was on Mo or a compound.", "A random 75 early fragments were searched again, about three times as hard and from another seed. In rev-vdW-DF2 that found a state over 0.1 eV lower (3% of a mean formation energy) in 6 of them, by at most 0.8 eV. The larger ones among them had had about 50 to 65 starts on PET-MAD, where later ones have 112."], "formation_energy_eV": {"reaction": "CH4(g) + NH3(g) → CHNH2* + 2 H2(g)", "rev-vdW-DF2": 0.36, "r²SCAN+rVV10": 0.43, "optB88-vdW": 0.37, "RPBE": 1.07, "range": "0.71 eV, 127% of their mean size (0.07 eV without RPBE)", "signs": "agree"}, "in_rev-vdW-DF2": {"bonded": "C to 2 Mo; N to 1 Mo", "bonds_to_the_slab_Å": {"C1–Mo(s)": [2.1, 2.21], "N3–Mo(s)": [2.25]}, "own_bonds_Å": {"C1–H2": 1.1, "C1–N3": 1.43, "N3–H4": 1.02, "N3–H5": 1.02}, "bader_charge_e": -0.54, "bader_charges_e": {"C1": -0.24, "H2": 0.03, "N3": -1.1, "H4": 0.39, "H5": 0.38}, "work_function_eV": {"clean": 4.45, "with_it": 4.02}, "d_band_centre_of_the_bonded_atoms_when_clean_eV": -0.15, "largest_move_of_a_slab_atom_Å": 0.11, "wavenumbers_cm-1": "89 196 266 357 484 602 619 757 991 1067 1254 1557 2967 3317 3433", "poses_and_their_eV_above_it_on_the_structures_mesh": [["C to 2 Mo; N to 1 Mo", 0.0], ["C to 3 Mo; H to 1 Mo; N to 1 Mo", 0.03], ["C to 2 Mo; N to 1 Mo", 0.04], ["C to 3 Mo; N to 1 Mo", 0.1], ["C to 3 Mo; N to 1 Mo", 0.17]], "structure_Å": "C1 0.00 0.00 1.73; H2 -0.55 -0.56 2.50; N3 -0.03 1.41 1.98; H4 0.82 1.94 1.77; H5 -0.51 1.75 2.81; Mo(s) -1.13 0.94 0.08; Mo(s) 0.89 -0.98 0.11"}, "run_times": ["a search for a fragment's poses with the learned potential PET-MAD (71 atoms): 91 s on 16 vCPUs (AMD EPYC).", "relaxations with a learned potential, and not DFT (71 atoms): 12 s on one shared H100.", "rev-vdW-DF2 relaxation of a slab, 6 runs (66 to 71 atoms): 29 to 286 s each on 16 vCPUs (AMD EPYC, Intel Xeon).", "rev-vdW-DF2 single point on a slab, with a search for lower electronic states, 4 runs (66 to 71 atoms): 16 to 548 s each on 16 vCPUs (AMD EPYC).", "r²SCAN+rVV10 single point on a slab, with a search for lower electronic states, 2 runs (66 to 71 atoms): 117 to 258 s each on 16 vCPUs (AMD EPYC).", "optB88-vdW single point on a slab, with a search for lower electronic states, 2 runs (66 to 71 atoms): 36 to 170 s each on 16 vCPUs (AMD EPYC, Intel Xeon).", "RPBE single point on a slab, with a search for lower electronic states, 2 runs (66 to 71 atoms): 34 to 46 s each on 16 vCPUs (AMD EPYC).", "rev-vdW-DF2 force constants of an adsorbate by finite differences in the DFT code (71 atoms): 539 s on 16 vCPUs (AMD EPYC)."]}